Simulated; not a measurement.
{"formula": "BaMgAsF", "space_group": "P4/nmm", "property": "point defect", "of": {"defect": "As vacancy"}, "method": {"name": "r²SCAN supercell at one k-point, searched from several starting structures in PBEsol, corrected for its size, and set against HSE06's band edges", "program": "VASP 6.6.1, with our DFT code for the band edges and the permittivity, and pydefect 0.10.1 for the correction", "known_error": "Seven anion vacancies' levels were 0.6 eV from measured ones on average; formation energies were 0.5 eV off for Schottky and Frenkel pairs, nearly all in halides, and a like calculation of neutral oxygen vacancies was 0.8 eV off."}, "notes": ["Charges from +3 to −1 were calculated, in a supercell of 48 atoms whose images lie 9.8 Å apart. There, at one mean-value k-point, away from Γ, VASP relaxed twelve defect structures with PBEsol, and then, with r²SCAN, the best at each charge that the defect held. A relaxation stops, often at its first step in the second functional, once it is predicted to gain under 4 meV more in the first or 8 meV in the second, and that gain is counted. One that runs out of steps may have up to 50 meV left. The size correction (after Kumagai and Oba) uses a static permittivity of 13.1 to 13.7 by axis.", "The remaining notes are on the crystal's structure and ground state.", "The gap in r²SCAN is typically 20 to 30% too narrow, by our tests."], "caution": "Some of these results are doubtful; see the notes after them.", "values": {"host_band_gap_eV": 2.2, "stable_charges": [2, 1, 0], "further_charges_may_be_stable": true, "transition_levels": [{"charges": "+2/+1", "above_valence_band_eV": 0.55, "below_conduction_band_eV": 1.65}, {"charges": "+1/0", "above_valence_band_eV": 1.94, "below_conduction_band_eV": 0.26}], "formation_energy_with_fermi_level_at_valence_band_top_eV": {"+3": -0.98, "+2": -1.02, "+1": -0.47, "0": 1.47, "-1": 3.79}, "formation_energy_with_fermi_level_in_mid_gap_eV": 0.63, "growth_for_these_energies": {"favours_the_defect": "most", "chemical_potentials_from_elements_at_0_K_eV": {"As": -2.79}, "in_equilibrium_with": ["solid BaF₂ from the Materials Project", "solid Ba₂₀As₁₃ from the Materials Project", "solid Ba₂Mg₁₇ from the Materials Project"]}, "opposite_growth": {"chemical_potentials_from_elements_at_0_K_eV": {"As": -0.14}, "in_equilibrium_with": ["solid BaMg₂As₂ from the Materials Project", "solid BaAs₃ from the Materials Project", "solid MgF₂ from the Materials Project"], "adds_to_formation_energy_eV": 2.65}, "unpaired_electrons": {"+2": 1, "+1": 0, "0": 1}, "capture_of_a_carrier": {"charge_before": 2, "captures": "electron", "zero_phonon_line_eV": 1.65, "relaxation_energy_eV": 0.45, "mean_phonon_energy_meV": 29, "huang_rhys_factor": 15.5, "classical_barrier_to_nonradiative_capture_eV": 0.81, "emission_peak_if_radiative_eV": 1.2, "emission_width_at_300_K_eV": 0.38}}, "structure": {"origin_choice": 2, "cell": {"a": 4.397, "c": 9.608}, "sites": [["Ba", "2c", 0.25, 0.25, 0.346], ["Mg", "2a", 0.75, 0.25, 0], ["As", "2c", 0.25, 0.25, 0.8401], ["F", "2b", 0.75, 0.25, 0.5]], "relaxed_in": "r²SCAN", "starting_structure": "a calculated one, made by putting other elements into a structure from the Materials Project or the Crystallography Open Database and relaxing it with the learned potential PET-OMat"}, "ground_state": {"method": "r²SCAN", "program": "our DFT code", "energy_above_hull_meV_per_atom": 0, "magnetic_order": "none"}, "notes_on_the_results": {"notes": ["Aligned by the mean electrostatic potential, HSE06's valence-band top lies 0.24 eV below r²SCAN's, and its conduction-band bottom 0.02 eV above r²SCAN's, whose gap is 1.93 eV with the supercell's settings. Unless it is said below, a deep level stays put while those edges move, so its depth changes by that edge's shift.", "No negative state was found to be stable in the gap (though the crossing (0/−1) lies only 0.12 eV inside the conduction band).", "At a charge of +2, with one unpaired electron and 67% of the atoms' spin on six As and two Mg, its 4 nearest Mg (at first 2.68 Å away) move about 0.15 Å outwards. At a charge of +1, its 4 nearest Mg (at first 2.68 Å away) move about 0.05 Å outwards. At a charge of 0, with one unpaired electron and 65% of the atoms' spin on two Mg, two Ba and two As, its 4 nearest Mg (at first 2.68 Å away) move about 0.05 Å inwards.", "At a charge of +2 the defect can capture an electron from the conduction-band bottom, which frees 1.65 eV. The atoms then move, by 1.7 amu^½ Å in mass-weighted distance, and give 0.45 eV to phonons, so the emission peaks at 1.20 eV. Of that relaxation, 0.21 eV is the correction for the cell's size, mostly for the ions' polarisation beyond it. The motion and its forces are only those within the cell. By the forces that set off that motion, the phonons' mean energy is 29 meV, and so the Huang–Rhys factor is 15. That makes the band 0.27 eV wide at half its height in the cold, and 0.38 eV at 300 K. The two states' parabolas cross 0.81 eV up, which is the classical barrier to capture without light. Any error in HSE06's gap passes into these energies. Stiff modes rule the phonons' mean energy, so the Huang–Rhys factor is a lower bound. In our tests in GaN, this method's emission peaks were 0.15 to 0.9 eV too low.", "With the Fermi level at the valence-band top, F on As's site and a distant vacancy of F together cost 0.9 eV less, so there this vacancy may turn into such a pair.", "F₂ is taken as no richer than at 1000 K and 1 bar, and all else is at 0 K. With the Fermi level less than 0.51 eV above the valence-band top its energy is below zero, so it would form until it had pushed the Fermi level back."]}, "run_times": {"this_property": ["Our DFT code, r²SCAN single point (8 atoms, 64 k-points): 8 s on 4 vCPUs (AMD EPYC).", "Our DFT code, HSE06 single point (8 atoms, 64 k-points): 23 s on 16 vCPUs (AMD EPYC).", "Our DFT code, r²SCAN single point with band energies (8 atoms, 147 k-points, bands at 4 k-points): 8 s on 4 vCPUs (AMD EPYC).", "Our DFT code, r²SCAN DFPT Γ-point phonons, permittivity and Born charges with their ground state (8 atoms, 72 k-points, further k-points of its own for the field's response): 32 s on 16 vCPUs (AMD EPYC).", "pydefect, finite-size charge corrections, 15 runs: 2 to 3 s each on 4 vCPUs (AMD EPYC), summing to 31 s.", "Its runs, timed or not, include those on the perfect crystal, and any on an element, but not those behind its hull of competing phases."]}}